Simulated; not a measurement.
{"film": "amorphous In–Ga–Zn oxide (In:Ga:Zn = 2:1:1)", "defect": "one H in an oxygen vacancy", "method": "Plane-wave PAW DFT in VASP 6.6.1, with the potentials In_d, Ga_d_GW, Zn, O and H, at 450 eV, in a periodic amorphous cell of about 72 metal atoms, made self-consistent at the one k-point (¼, ¼, ¼). Each run begins with a rough one in PBEsol, which in a charged cell gives a BRMIX warning, as it starts from neutral atoms. Every run is a single point at a structure that r²SCAN relaxed in our DFT code, in a cell that a learned potential had quenched. A defect's structure is a minimum from a search about one site. It needn't be the lowest there, nor its charge the stable one. The cell has one defect for about 100 O, and a uniform background cancels any charge. Its O are matched to the perfect film's by the least movement, which also names any vacant site, and a distance from the defect is from the nearest of that site and its H. r²SCAN and LAK are meta-GGAs, and HSE06 is a screened hybrid. A shift is a core electron's binding energy, as XPS sees it, less its element's mean in the perfect cell. An initial-state shift has no hole, and is that of the depth of r²SCAN's 1s level, for the metals too. A shift with the hole comes from the cost in total energy of taking an electron from one atom's O 1s, In 3d, Ga 2p or Zn 2p shell and out of the cell, while the valence electrons relax, without spin, and the atoms and the other core electrons are held. That cost less the 1s level's depth is set against its mean over eight O, or two atoms of that metal, drawn at random from the perfect cell, and the difference is added to the initial-state shift. A defect's cell is aligned with the perfect one on the levels of the half of the atoms that lie furthest from the defect. The atoms described are any hydroxyl's O, the nearest metal to any H on metal and, where electrons are trapped, the nearby metal or pair of metals whose spheres gain most s electrons in r²SCAN. Beside an H, those must also match the metals that hold the electrons in our DFT code. If that leaves no O or no metal, the most changed one is added, which is that within 4 Å whose 1s level the defect moves most, up or down. In, Ga and Zn count as bonded to O within 2.65, 2.35 and 2.5 Å, and to H within 2.45, 2.2 and 2.25, and H to O within 1.3.", "film's_making": "The film is modelled by 8 cubic, periodic and stoichiometric cells of 171 atoms, with no surface and no hydrogen of their own. A learned potential cooled each from a melt, at 10 K/ps from 1,900 to 700 K, at no pressure. r²SCAN relaxed the cells to zero pressure, though a cube keeps a shear stress of about 1 GPa, and aged them: it put a vacancy (neutral, and +2) or a proton at each O, or a hydride beside each metal atom, relaxed, undid that and relaxed again, and kept any form that was over 0.04 eV lower with no O–O or metal–metal bond. A wider search can still find lower ones. A sputtered or ALD film isn't made so, and its structure may differ.", "known_errors": "An initial-state shift can have the wrong sign beside a defect: in our first 450 or so defects, r²SCAN's hole added 0.4 to 1.0 eV at a hydroxyl, and took 0.3 to 1.0 eV from a metal with trapped electrons, 0.2 ± 0.1 from a hydride's metal and 0.1 ± 0.2 from an O beside a vacancy. Beside a charged defect that was alone, with no free carriers, the shifts would be roughly 0.2 eV higher for each positive charge and lower for each negative one, which can be 100% of them, and that isn't added. The few drawn atoms leave the zero of the shifts with a hole unsure by about 0.04 eV, or 8% of a shift of 0.5 eV. In five defects' cells, a cutoff of 600 eV or four k-points moved r²SCAN's shifts by at most 0.01 eV, or 2% of their mean size. Between gases, such shifts were within about 5% of those of PySCF with all electrons, though each metal had only two or three gases. No larger cell was tried, and no second code has repeated a film.", "lab_check": "Against hydroxyls' measured O 1s shifts in eight crystalline hydroxides and oxyhydroxides, r²SCAN's were 14% (0.16 eV) off on average, mostly too small, which passes our bar of 25%. LAK's and HSE06's were 12% off. In amorphous InGaZnO₄, ZnGa₂O₄ and ZnAl₂O₄, seven separations of O 1s from a metal's line, less the same in that metal's own oxide, were 92% (0.23 eV) off in r²SCAN, which misses that bar, though the sources themselves scatter by 0.1 to 0.3 eV. The shifts of metal–metal bonds in GaSe and InSe had the right sign and were 33% too small, but are too few for a test. No shift at a vacancy or a hydride was checked.", "series": "XPS shifts: single H atoms in oxygen vacancies in amorphous In–Ga–Zn oxide (In:Ga:Zn = 2:1:1)", "cell": {"name": "cell 5, site 77, from a later search", "atoms_with_no_defect": "In36 Ga18 Zn18 O99", "side_Å": 13.19, "film's_density_g/cm³": 6.1}, "charge": "−1", "hydrogen_is": "H on metal", "metals_about_the_vacant_site_in_the_perfect_film": "In2Zn2", "atoms_within_4_Å_of_the_defect_or_described_below,_by_their_numbers_in_this_cell,_xyz_in_Å": "the vacant site: 0.42 1.49 2.04; H 170: 0.00 0.00 0.00; Zn 68: 1.15 0.32 2.84; In 26: 0.79 -0.51 -1.51; In 13: -1.35 1.02 1.57; In 24: 0.33 2.86 3.67; Zn 60: 0.91 2.25 -0.28; O 93: -0.99 2.28 -0.16; O 157: -1.52 -1.99 -0.25; O 111: 2.24 1.14 -1.04; O 143: -0.70 4.05 2.21; O 151: 2.11 1.73 4.33; O 124: 2.12 -0.95 1.85; Zn 71: -1.15 -2.41 1.60; O 107: 0.11 1.00 -2.95; O 119: 1.92 3.71 0.37; O 100: 2.46 -1.64 -1.11; Zn 69: -1.53 1.92 -2.03; O 158: -1.22 1.79 4.76; O 96: 0.53 -0.54 4.58; O 130: -1.89 -0.79 2.57; O 165: -0.20 -1.71 -2.99; O 74: 2.00 4.40 3.05; O 83: -2.90 2.49 2.14; In 5: 3.47 -0.32 0.33; O 144: -2.58 0.29 -2.38; In 25: 3.48 3.27 1.88; Zn 57: -1.46 -0.27 4.46; O 135: -3.48 0.42 0.67; O 84: 3.97 1.27 1.71; In 1: -3.28 -1.07 -0.91; In 10: -2.22 3.92 0.64; In 3: 0.80 5.29 1.29; Ga 48: 1.59 0.55 5.69; In 22: -1.11 -3.37 -1.81; O 98: 0.45 -3.36 2.12", "about_this_form": ["A wider search in r²SCAN has since found a lower form at this site and charge.", "Its H is bonded as at charge +1, and metals nearby trap the two further electrons. Except in Ga-rich films with no In, such forms nearly always lie over their site's form at +1 in HSE06, even with the Fermi level at the conduction edge."], "atoms": [{"line": "O 1s of atom 157", "is": "the most changed O within 4 Å", "neighbours_(and_how_many_O_each_metal_has)": "Zn at 1.93 Å (4 O), In at 2.09 Å (6 O), In at 2.13 Å (5 O)", "from_the_defect_Å": 2.51, "in_the_perfect_film": "Zn at 2.12 Å (4 O), In at 2.20 Å (5 O), In at 2.27 Å (5 O), In at 2.37 Å (6 O)", "moved_from_there_Å": 1.15, "initial-state_shift_in_r²SCAN_eV": -0.46, "of_which_the_change_from_the_perfect_film_eV": -0.97, "shift_with_the_hole_eV": {"r²SCAN": -0.64, "LAK": -0.65, "HSE06": -0.67}}, {"line": "In 3d of atom 26", "is": "the nearest metal to an H on metal", "neighbours": "O at 2.06, 2.15, 2.20 and 2.25 Å; H at 1.77 Å; nearest metal Zn at 3.03 Å", "from_the_defect_Å": 1.77, "in_the_perfect_film": "O at 2.07, 2.16, 2.18, 2.19 and 2.20 Å; nearest metal Zn at 3.15 Å", "moved_from_there_Å": 0.14, "initial-state_shift_in_r²SCAN_eV": 0.18, "of_which_the_change_from_the_perfect_film_eV": -0.25, "shift_with_the_hole_eV": {"r²SCAN": -0.07, "LAK": -0.08, "HSE06": -0.07}}, {"line": "In 3d of atom 13", "is": "a metal with a share of the trapped electrons", "neighbours": "O at 2.14, 2.17, 2.21 and 2.39 Å; H at 2.30 Å; nearest metal Zn at 2.88 Å", "from_the_defect_Å": 1.89, "in_the_perfect_film": "O at 2.10, 2.13, 2.17, 2.22, 2.27 and 2.37 Å; nearest metal Zn at 2.99 Å", "moved_from_there_Å": 0.34, "s_electrons_gained_in_r²SCAN": 0.09, "initial-state_shift_in_r²SCAN_eV": 0.69, "of_which_the_change_from_the_perfect_film_eV": 0.65, "shift_with_the_hole_eV": {"r²SCAN": 0.03, "LAK": 0.03, "HSE06": 0.02}}, {"line": "Zn 2p of atom 68", "is": "a metal with a share of the trapped electrons", "neighbours": "O at 1.88, 2.04 and 2.27 Å; nearest metal In at 2.80 Å", "from_the_defect_Å": 1.6, "in_the_perfect_film": "O at 1.88, 1.99, 2.06, 2.23 and 2.27 Å; nearest metal Ga at 2.85 Å", "moved_from_there_Å": 0.65, "s_electrons_gained_in_r²SCAN": 0.08, "initial-state_shift_in_r²SCAN_eV": 1.09, "of_which_the_change_from_the_perfect_film_eV": 1.2, "shift_with_the_hole_eV": {"r²SCAN": 0.41, "LAK": 0.39, "HSE06": 0.4}}], "other_atoms_within_4_Å": {"columns": "the atom (and its neighbours), its distance from the defect in Å, its initial-state shift in r²SCAN, and the change in that from the perfect film, in eV", "rows": ["In 24 (5 O, was 6 O) 2.13 0.63 0.55", "Zn 60 (3 O, was 4 O) 2.45 1.14 0.95", "O 93 (In2Zn2) 2.49 0.53 0.25", "O 111 (In2GaZn) 2.72 0.22 -0.17", "O 143 (In4) 2.79 0.04 0.06", "O 151 (InGaZn2) 2.85 0.51 0.08", "O 124 (InGaZn) 2.97 -0.28 0.10", "Zn 71 (4 O) 3.11 -0.29 -0.32", "O 107 (In2Zn2) 3.11 0.25 -0.07", "O 119 (In3Zn) 3.15 0.41 0.31", "O 100 (In3) 3.16 -0.43 0.04", "Zn 69 (4 O) 3.18 0.37 0.19", "O 158 (In2Zn2) 3.20 0.29 0.07", "O 96 (InGaZn2) 3.26 0.07 0.25", "O 130 (In2Zn2) 3.29 0.15 0.06", "O 165 (In2GaZn) 3.45 0.62 -0.15", "O 74 (In3Ga) 3.45 0.53 0.10", "O 83 (In3) 3.47 -0.30 0.13", "In 5 (6 O) 3.50 -0.46 -0.05", "O 144 (In2Zn2) 3.52 0.23 0.04", "In 25 (5 O) 3.54 0.28 -0.05", "Zn 57 (5 O, was 4 O) 3.54 0.03 0.16", "O 135 (In3Ga) 3.56 0.59 -0.03", "O 84 (In2Zn, was In2Zn2) 3.57 -0.49 -0.39", "In 1 (6 O, was 5 O) 3.57 -0.05 -0.48", "In 10 (6 O) 3.85 -0.01 0.10", "In 3 (6 O) 3.89 0.04 -0.09", "Ga 48 (4 O) 3.95 0.04 0.10", "In 22 (5 O, was 4 O) 3.99 0.27 -0.46", "O 98 (InGaZn) 4.00 -0.67 -0.19"]}, "initial-state_shifts_in_r²SCAN_of_the_cell's_98_O": {"mean_change_from_the_perfect_film_of_the_19_within_4_Å_eV": -0.02, "greatest_eV": {"here": 0.82, "at_the_same_sites_in_the_perfect_film": 0.77}, "number_over_+0.8_eV": {"here": 1, "at_the_same_sites_in_the_perfect_film": 0}}, "rough_addition_to_the_shifts_beside_the_defect_if_it_were_alone,_with_no_background_or_free_carriers,_as_a_point_charge_in_the_film's_calculated_static_permittivity_eV": -0.18, "mean_seconds_for_one_hole_on_16_vCPUs,_with_the_last_two_starting_from_r²SCAN's_orbitals": {"the start in PBEsol": 300, "r²SCAN": 479, "LAK": 594, "HSE06": 2874}, "run_times": ["r²SCAN ground state, with core levels and field gradients, in VASP, 2 runs (171 atoms): 786 to 950 s each on 16 vCPUs (AMD EPYC).", "single points with a core hole in r²SCAN, then LAK, then HSE06, in VASP, 4 runs (171 atoms): 3,646 to 4,883 s each on 16 vCPUs (AMD EPYC, Intel Xeon).", "LAK ground state, with core levels and field gradients, in VASP (171 atoms): 962 s on 16 vCPUs (Intel Xeon).", "HSE06 ground state, with core levels and field gradients, in VASP (171 atoms): 3,339 s on 16 vCPUs (AMD EPYC)."]}